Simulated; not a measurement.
{"formula": "Ga2Te2BrCl", "space_group": "Cm", "property": "orbital make-up of the electronic states", "method": {"name": "r²SCAN+rVV10, with Löwdin's projections of the states", "program": "our DFT code", "known_error": "In our tests on 61 crystals, our DFT code and VASP agreed within 0.05 eV on a centre and 1 point on a share nine times in ten, but another choice of orbitals often changes a share by 10 to 60% of itself, and typically moves a centre by 0.1 eV, or by 0.3 for an early metal's d and 0.7 for a metal's p."}, "notes": ["Our DFT code projects the states on free atoms' orbitals, made orthogonal by Löwdin's method, and our own script averages over energy, so counts and shares are approximate.", "A shell's centre is the mean energy of the middle 80% of its filled states, over all its element's atoms, and its marks are the means around their 10% and 90% points. Its count includes its share of the bonds, so a formally empty shell has one too.", "Energies are from the valence-band top, and states are counted down to −17 eV. A shell may have gaps between its marks, so its centre is a mean and needn't be a level. Weight in a distant band can pull a mark far out, and the centre too.", "The shares of the highest filled and the lowest empty state are means over any states that are degenerate with them. Those within 0.3 eV can differ, since a flatter band nearby can outweigh that state.", "The rest of the states lies in shells that aren't named, such as most elements' outer s, or in no orbital, as between the atoms.", "These states are calculated without spin–orbit coupling, which would split Br 4p and Te 5p.", "The remaining notes are on the crystal's structure and ground state.", "The gap in r²SCAN+rVV10 is typically 20 to 30% too narrow, by our tests.", "With spin–orbit coupling a gap in r²SCAN+rVV10 is usually too narrow, so it needn't be nearer the real one than the gap without."], "caution": "The crystal's structure or ground state is in some doubt; see the notes after the results.", "values": {"filled_shells": {"Ga 4s": {"electrons_per_atom": 1.1, "centre_eV": -6.6, "lower_mark_eV": -12.7, "upper_mark_eV": -3.8}, "Ga 4p": {"electrons_per_atom": 1.7, "centre_eV": null, "lower_mark_eV": null, "upper_mark_eV": -1.3}, "Te 5s": {"electrons_per_atom": 1.7, "centre_eV": -10.25, "lower_mark_eV": -11.7, "upper_mark_eV": -4.8}, "Te 5p": {"electrons_per_atom": 4.1, "centre_eV": -1.92, "lower_mark_eV": -5.0, "upper_mark_eV": -0.5}, "Br 4p": {"electrons_per_atom": 5.3, "centre_eV": -2.08, "lower_mark_eV": -4.4, "upper_mark_eV": -0.9}, "Cl 3p": {"electrons_per_atom": 5.4, "centre_eV": -2.64, "lower_mark_eV": -4.9, "upper_mark_eV": -1.3}}, "shares_within_0.3_eV_of_the_valence_band_top_percent": {"Te 5p": 74, "Br 4p": 14, "Ga 4p": 6, "Cl 3p": 4, "Te 5s": 1, "the rest": 1}, "shares_within_0.3_eV_of_the_conduction_band_bottom_percent": {"Ga 4s": 40, "Te 5p": 35, "Ga 4p": 13, "Te 5s": 4, "Br 4p": 2, "Cl 3p": 2, "the rest": 5}, "shares_of_the_highest_filled_state_percent": {"Te 5p": 77, "Br 4p": 11, "Ga 4p": 8, "Cl 3p": 3, "the rest": 2}, "shares_of_the_lowest_empty_state_percent": {"Ga 4s": 41, "Te 5p": 39, "Ga 4p": 9, "Te 5s": 4, "Br 4p": 2, "Cl 3p": 1, "the rest": 5}}, "structure": {"cell": {"a": 15, "b": 4.061, "c": 6.244, "beta": 93.28}, "sites": [["Ga", "2a", 0, 0, 0], ["Ga", "2a", 0.3279, 0, 0.0767], ["Te", "2a", 0.4928, 0, 0.2702], ["Te", "2a", 0.835, 0, 0.8069], ["Br", "2a", 0.1099, 0, 0.757], ["Cl", "2a", 0.2244, 0, 0.304]], "relaxed_in": "r²SCAN+rVV10", "starting_structure": "a calculated one from the Open Quantum Materials Database"}, "ground_state": {"method": "r²SCAN+rVV10", "program": "our DFT code", "energy_above_hull_meV_per_atom": 50, "magnetic_order": "none"}, "notes_on_the_results": {"notes": ["Part of Ga 4p lies far down, among the s bands, which pull its lower mark down to −12.9 eV, and can pull its centre too, which comes out at −4.92 eV, so neither is given as a value.", "The remaining notes are on the crystal's structure and ground state.", "The crystal's relaxation moved far from the starting structure."]}, "run_times": {"this_property": ["Our DFT code, r²SCAN+rVV10 single point with density of states (6 atoms, 196 k-points, 1,764-point k-mesh for the density of states): 62 s on 16 vCPUs (Intel Xeon)."]}}